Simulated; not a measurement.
{"series": "Core levels of the products of the adsorption of ClF3 on hydroxylated HfO₂", "what_changes": "its form and face", "about": "These values are gathered from the members' own records, and the series may have further members that aren't given here. A pair of members is compared in the methods that have both. The methods disagree on it if two put it in opposite orders, each by more than any stated margin, and it's otherwise too close to tell if one is within that margin. Signs are counted likewise. A percentage is null where the mean size is within the margin. Agreement between methods doesn't show that they're right.", "quantities": [{"quantity": "F 1s binding energy from the clean face's vacuum level, in eV", "methods_and_checks": ["Plane-wave PAW DFT in VASP 6.6.1, as the difference of total energies with and without a core hole, corrected on a surface for the hole's periodic images. Each functional takes the same structure, which r²SCAN+rVV10 in our DFT code relaxed, mostly from a learned potential's proposal. Each element's binding energies are tied to one measured line, so the functionals' agreement on their size shows little, and it's their changes between members that test them. The runs have a frozen core, and on our test molecules r²SCAN's 2p shifts of Al, Si, P and S were on average 6 to 7% larger than all-electron PySCF's, by up to 0.6 eV, and some metals' were off by as large a share or more. A small shift whose initial- and final-state parts nearly cancel can be off by a larger one. A member with unlike atoms of an element gives the sort that its note names. Unless the quantity names an element, that atom can be of another element from one member to the next, as the one that binds comes first. Outside metals each face has its own zero, its vacuum level, so a change of binding energy between faces includes that of their potentials, and spectra wouldn't show it as it stands. Members can differ in their site and coverage, and their own records have the known errors."], "members": [{"member": "hydroxylated monoclinic HfO₂(-111), with 2.3 terminal OH and 2.3 bridging OH per nm²", "note": "1s of F, bonded to 2 Hf of the surface; its sort is unchecked against measurements", "r²SCAN": 689.88, "HSE06": 689.82, "PBEsol": 689.84}, {"member": "hydroxylated monoclinic HfO₂(001), with 7.6 bridging OH per nm²", "note": "1s of F, bonded to Hf of the surface; its sort is unchecked against measurements", "r²SCAN": 688.65, "HSE06": 688.59, "PBEsol": 688.7}, {"member": "amorphous HfO₂ with 6.7 OH per nm²", "note": "1s of F, bonded to 2 Hf of the surface; its sort is unchecked against measurements", "r²SCAN": 688.91, "HSE06": 688.84, "PBEsol": 688.87}], "agreement": {"margin": 0.1, "all methods": {"on_each_member's_sign": {"agree": 3, "disagree": 0}, "on_each_pair's_order": {"agree": 3, "disagree": 0}}, "HSE06 against r²SCAN": {"on_each_member's_sign": {"agree": 3, "disagree": 0}, "on_each_pair's_order": {"agree": 3, "disagree": 0}, "mean_difference": -0.0633, "mean_absolute_difference_as_percent_of_the_mean_size": 0.0, "mean_absolute_difference_in_changes_between_members_as_percent_of_their_mean_size": 0.8}, "PBEsol against r²SCAN": {"on_each_member's_sign": {"agree": 3, "disagree": 0}, "on_each_pair's_order": {"agree": 3, "disagree": 0}, "mean_difference": -0.01, "mean_absolute_difference_as_percent_of_the_mean_size": 0.0, "mean_absolute_difference_in_changes_between_members_as_percent_of_their_mean_size": 7.3}}}, {"quantity": "shift from free ClF3's F bonded to Cl, in eV", "methods_and_checks": ["Plane-wave PAW DFT in VASP 6.6.1, as the difference of total energies with and without a core hole, corrected on a surface for the hole's periodic images. Each functional takes the same structure, which r²SCAN+rVV10 in our DFT code relaxed, mostly from a learned potential's proposal. Each element's binding energies are tied to one measured line, so the functionals' agreement on their size shows little, and it's their changes between members that test them. The runs have a frozen core, and on our test molecules r²SCAN's 2p shifts of Al, Si, P and S were on average 6 to 7% larger than all-electron PySCF's, by up to 0.6 eV, and some metals' were off by as large a share or more. A small shift whose initial- and final-state parts nearly cancel can be off by a larger one. A member with unlike atoms of an element gives the sort that its note names. Unless the quantity names an element, that atom can be of another element from one member to the next, as the one that binds comes first. Outside metals each face has its own zero, its vacuum level, so a change of binding energy between faces includes that of their potentials, and spectra wouldn't show it as it stands. Members can differ in their site and coverage, and their own records have the known errors."], "members": [{"member": "hydroxylated monoclinic HfO₂(-111), with 2.3 terminal OH and 2.3 bridging OH per nm²", "note": "1s of F, bonded to 2 Hf of the surface; counted from free ClF3's F bonded to Cl (the mean of 3 such atoms, at 693.16 eV in r²SCAN, which lie from 692.35 to 694.77); its sort is unchecked against measurements", "r²SCAN": -3.29, "HSE06": -3.29, "PBEsol": -3.33}, {"member": "hydroxylated monoclinic HfO₂(001), with 7.6 bridging OH per nm²", "note": "1s of F, bonded to Hf of the surface; counted from free ClF3's F bonded to Cl (the mean of 3 such atoms, at 693.16 eV in r²SCAN, which lie from 692.35 to 694.77); its sort is unchecked against measurements", "r²SCAN": -4.51, "HSE06": -4.52, "PBEsol": -4.48}, {"member": "amorphous HfO₂ with 6.7 OH per nm²", "note": "1s of F, bonded to 2 Hf of the surface; counted from free ClF3's F bonded to Cl (the mean of 3 such atoms, at 693.16 eV in r²SCAN, which lie from 692.35 to 694.77); its sort is unchecked against measurements", "r²SCAN": -4.25, "HSE06": -4.27, "PBEsol": -4.3}], "agreement": {"margin": 0.1, "all methods": {"on_each_member's_sign": {"agree": 3, "disagree": 0}, "on_each_pair's_order": {"agree": 3, "disagree": 0}}, "HSE06 against r²SCAN": {"on_each_member's_sign": {"agree": 3, "disagree": 0}, "on_each_pair's_order": {"agree": 3, "disagree": 0}, "mean_difference": -0.01, "mean_absolute_difference_as_percent_of_the_mean_size": 0.2, "mean_absolute_difference_in_changes_between_members_as_percent_of_their_mean_size": 1.6}, "PBEsol against r²SCAN": {"on_each_member's_sign": {"agree": 3, "disagree": 0}, "on_each_pair's_order": {"agree": 3, "disagree": 0}, "mean_difference": -0.02, "mean_absolute_difference_as_percent_of_the_mean_size": 1.0, "mean_absolute_difference_in_changes_between_members_as_percent_of_their_mean_size": 6.6}}}, {"quantity": "Cl 2p3/2 binding energy from the clean face's vacuum level, in eV", "methods_and_checks": ["Plane-wave PAW DFT in VASP 6.6.1, as the difference of total energies with and without a core hole, corrected on a surface for the hole's periodic images. Each functional takes the same structure, which r²SCAN+rVV10 in our DFT code relaxed, mostly from a learned potential's proposal. Each element's binding energies are tied to one measured line, so the functionals' agreement on their size shows little, and it's their changes between members that test them. The runs have a frozen core, and on our test molecules r²SCAN's 2p shifts of Al, Si, P and S were on average 6 to 7% larger than all-electron PySCF's, by up to 0.6 eV, and some metals' were off by as large a share or more. A small shift whose initial- and final-state parts nearly cancel can be off by a larger one. A member with unlike atoms of an element gives the sort that its note names. Unless the quantity names an element, that atom can be of another element from one member to the next, as the one that binds comes first. Outside metals each face has its own zero, its vacuum level, so a change of binding energy between faces includes that of their potentials, and spectra wouldn't show it as it stands. Members can differ in their site and coverage, and their own records have the known errors."], "members": [{"member": "hydroxylated monoclinic HfO₂(-111), with 2.3 terminal OH and 2.3 bridging OH per nm²", "note": "2p3/2 of Cl in ClF (which has no bond to the surface), bonded to F; its own record has a doubt; its sort is unchecked against measurements. Its energy was slow to settle, probably as electrons drifted into a level that the hole pulls down, so every functional's value may include some or all of that transfer.", "r²SCAN": 205.66, "HSE06": 206.14, "PBEsol": 205.55}, {"member": "amorphous HfO₂ with 6.7 OH per nm²", "note": "2p3/2 of Cl in ClF (which has no bond to the surface), bonded to F; its own record has a doubt; its sort is unchecked against measurements. Its energy was slow to settle, probably as electrons drifted into a level that the hole pulls down, so every functional's value may include some or all of that transfer. Its values, but for PBEsol's, are from a second start, which stops sooner, with less transfer of electrons, and where a transfer is real the first may be the better.", "HSE06": 205.57, "PBEsol": 204.83}]}, {"quantity": "shift from free ClF3's Cl bonded to 3 F, in eV", "methods_and_checks": ["Plane-wave PAW DFT in VASP 6.6.1, as the difference of total energies with and without a core hole, corrected on a surface for the hole's periodic images. Each functional takes the same structure, which r²SCAN+rVV10 in our DFT code relaxed, mostly from a learned potential's proposal. Each element's binding energies are tied to one measured line, so the functionals' agreement on their size shows little, and it's their changes between members that test them. The runs have a frozen core, and on our test molecules r²SCAN's 2p shifts of Al, Si, P and S were on average 6 to 7% larger than all-electron PySCF's, by up to 0.6 eV, and some metals' were off by as large a share or more. A small shift whose initial- and final-state parts nearly cancel can be off by a larger one. A member with unlike atoms of an element gives the sort that its note names. Unless the quantity names an element, that atom can be of another element from one member to the next, as the one that binds comes first. Outside metals each face has its own zero, its vacuum level, so a change of binding energy between faces includes that of their potentials, and spectra wouldn't show it as it stands. Members can differ in their site and coverage, and their own records have the known errors."], "members": [{"member": "hydroxylated monoclinic HfO₂(-111), with 2.3 terminal OH and 2.3 bridging OH per nm²", "note": "2p3/2 of Cl in ClF (which has no bond to the surface), bonded to F; counted from free ClF3's Cl bonded to 3 F; its own record has a doubt; its sort is unchecked against measurements. Its energy was slow to settle, probably as electrons drifted into a level that the hole pulls down, so every functional's value may include some or all of that transfer.", "r²SCAN": -7.12, "HSE06": -6.98, "PBEsol": -7.03}, {"member": "amorphous HfO₂ with 6.7 OH per nm²", "note": "2p3/2 of Cl in ClF (which has no bond to the surface), bonded to F; counted from free ClF3's Cl bonded to 3 F; its own record has a doubt; its sort is unchecked against measurements. Its energy was slow to settle, probably as electrons drifted into a level that the hole pulls down, so every functional's value may include some or all of that transfer. Its values, but for PBEsol's, are from a second start, which stops sooner, with less transfer of electrons, and where a transfer is real the first may be the better.", "r²SCAN": -7.55, "HSE06": -7.54, "PBEsol": -7.74}], "agreement": {"margin": 0.1, "all methods": {"on_each_member's_sign": {"agree": 2, "disagree": 0}, "on_each_pair's_order": {"agree": 1, "disagree": 0}}, "HSE06 against r²SCAN": {"on_each_member's_sign": {"agree": 2, "disagree": 0}, "on_each_pair's_order": {"agree": 1, "disagree": 0}, "mean_difference": 0.075, "mean_absolute_difference_as_percent_of_the_mean_size": 1.0, "mean_absolute_difference_in_changes_between_members_as_percent_of_their_mean_size": 30.2}, "PBEsol against r²SCAN": {"on_each_member's_sign": {"agree": 2, "disagree": 0}, "on_each_pair's_order": {"agree": 1, "disagree": 0}, "mean_difference": -0.05, "mean_absolute_difference_as_percent_of_the_mean_size": 1.9, "mean_absolute_difference_in_changes_between_members_as_percent_of_their_mean_size": 65.1}}}, {"quantity": "shift from the substrate's own line, of a surface atom that the species has changed, in eV", "methods_and_checks": ["Plane-wave PAW DFT in VASP 6.6.1, as the difference of total energies with and without a core hole, corrected on a surface for the hole's periodic images. Each functional takes the same structure, which r²SCAN+rVV10 in our DFT code relaxed, mostly from a learned potential's proposal. Each element's binding energies are tied to one measured line, so the functionals' agreement on their size shows little, and it's their changes between members that test them. The runs have a frozen core, and on our test molecules r²SCAN's 2p shifts of Al, Si, P and S were on average 6 to 7% larger than all-electron PySCF's, by up to 0.6 eV, and some metals' were off by as large a share or more. A small shift whose initial- and final-state parts nearly cancel can be off by a larger one. A member with unlike atoms of an element gives the sort that its note names. Unless the quantity names an element, that atom can be of another element from one member to the next, as the one that binds comes first. Outside metals each face has its own zero, its vacuum level, so a change of binding energy between faces includes that of their potentials, and spectra wouldn't show it as it stands. Members can differ in their site and coverage, and their own records have the known errors."], "members": [{"member": "hydroxylated monoclinic HfO₂(-111), with 2.3 terminal OH and 2.3 bridging OH per nm²", "note": "4f7/2 of surface Hf bonded to 6 O, and to F of the species; its sort is unchecked against measurements", "r²SCAN": 0.18, "HSE06": 0.18, "PBEsol": 0.17}, {"member": "hydroxylated monoclinic HfO₂(001), with 7.6 bridging OH per nm²", "note": "4f7/2 of surface Hf bonded to 6 O, and to F of the species; the mean of 1 at -0.15 and 1 at 0.66 in r²SCAN; its sort is unchecked against measurements", "r²SCAN": 0.26, "HSE06": 0.28, "PBEsol": 0.25}, {"member": "amorphous HfO₂ with 6.7 OH per nm²", "note": "4f7/2 of surface Hf bonded to 6 O, and to F of the species; its sort is unchecked against measurements", "r²SCAN": 0.28, "HSE06": 0.28, "PBEsol": 0.27}], "agreement": {"margin": 0.1, "all methods": {"on_each_member's_sign": {"agree": 3, "disagree": 0}, "on_each_pair's_order": {"agree": 0, "disagree": 0, "too_close_to_tell": 3}}, "HSE06 against r²SCAN": {"on_each_member's_sign": {"agree": 3, "disagree": 0}, "on_each_pair's_order": {"agree": 0, "disagree": 0, "too_close_to_tell": 3}, "mean_difference": 0.00667, "mean_absolute_difference_as_percent_of_the_mean_size": 2.8, "mean_absolute_difference_in_changes_between_members_as_percent_of_their_mean_size": null}, "PBEsol against r²SCAN": {"on_each_member's_sign": {"agree": 3, "disagree": 0}, "on_each_pair's_order": {"agree": 0, "disagree": 0, "too_close_to_tell": 3}, "mean_difference": -0.01, "mean_absolute_difference_as_percent_of_the_mean_size": 4.2, "mean_absolute_difference_in_changes_between_members_as_percent_of_their_mean_size": null}}}]}